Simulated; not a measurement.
{"material": "amorphous SiO₂/largely crystalline HfO₂ with an oxide layer of 75% Ge and 25% Pa", "family": "dipole layers between amorphous silica and largely crystalline hafnia", "design": {"dopant": "Pa", "codopant": "Ge", "share": 75}, "added_cations_1e14_per_cm2": {"Ge": 5.44, "Pa": 1.81}, "method": "Learned potentials made this structure. NEP89 quenched the two films, and PET-MAD relaxed them, and then, with every mass set to 25 u, melted the middle of the stack at 5000 K, held it at 3200 K for 4.5 ps, cooled it to 1400 K in 9 ps and then to 100 K, and relaxed it. r²SCAN at 500 eV (PAW, Γ point, dipole correction) then relaxed it for up to 12 steps, towards 0.12 eV/Å. Atoms tagged 0 stayed where the potentials put them, and those tagged 2 moved as one body. The undoped stacks' and crystalline oxides' values were calculated beforehand in the DFT code, with the same PAW files. A threshold shift is the vacuum step of a blank, which is the same stack with a layer of HfO₂, less this stack's.", "check_against_measurements": "This method missed its check: for six elements, differences between mean shifts were 0.32 V off, where 0.25 was allowed and predicting no change gives 0.44. That supports a large change's direction, and not its size. The other quantities are unchecked. No measured shift was compared for Ge. No measured shift was compared for Pa.", "limits": "There is no silicon channel, gate metal or fixed charge, and the layer was put at the interface by hand. The potentials have no explicit long-range electrostatics. PET-MAD's energies favour large dipoles more than r²SCAN's do, so it probably exaggerates differences between layers. The slab's free faces can set its gap. The melt's height is fixed by an assumed volume for each oxide, which the added thickness mostly repeats.", "note": "This is one small glass. Its step scatters from glass to glass by 0.6 to 1.2 V, depending on the layer, so only the mean of many is a prediction. A state's shares are as the DFT code divides it among the atoms, and another division would give other shares.", "zero_of_the_shifts": "The blank only adds HfO₂ to HfO₂, which should shift nothing, yet its vacuum step lies 0.26 ± 0.05 V from that of the stack with no layer, for an unknown cause. So the zero of these shifts is unsure by about that much, and those from the blank were mostly more negative than the measured ones. This layer's mean shift is negative from the blank and positive from the stack with no layer, so the calculation doesn't show which way it moves a threshold.", "threshold_shift_of_all_cells_V": {"mean": -0.126, "standard_error": 0.066, "cells": 125, "mean_from_the_stack_with_no_layer": 0.135}, "r2SCAN": {"vacuum_step_hafnia_less_silica_eV": -1.69, "slab_gap_eV": 3.281, "highest_filled_state_shares": {"O": 0.94, "Si": 0.0, "Hf": 0.05, "Ge": 0.01, "Pa": 0.0}, "lowest_empty_state_shares": {"O": 0.1, "Si": 0.0, "Hf": 0.01, "Ge": 0.0, "Pa": 0.9}, "threshold_shift_V": 0.715, "largest_force_left_eV_per_angstrom": 0.1, "dopants": {"Ge": {"effective_coordination_number": 4.26, "oxygen_bond_angstrom": 1.784, "share_of_its_oxygens_on_Si": 0.13, "share_of_its_oxygens_on_Hf": 0.74}, "Pa": {"effective_coordination_number": 5.22, "oxygen_bond_angstrom": 2.154, "share_of_its_oxygens_on_Si": 0.18, "share_of_its_oxygens_on_Hf": 0.73}}, "Si_O_Si_bridges": 43, "oxygens_on_one_Si": 10, "O_O_bonds": 0}, "structure_from_the_learned_potentials": {"cell_angstrom": [10.5, 10.5, 29.0], "elements": "O O O O O O Si O Si Si Si O O O O O Si Si Si O O O O O O Si Si Si O O O Si O O O O Si O O O O Si O O O O Si Si O O Si Si O O Si O O O O O Si Si Si Si O O O Si O O O Si O O Hf O O Hf O Hf O O O Hf O Hf O O O O Hf O Hf Hf Hf Hf O O O O O O Hf O O O Hf O Hf O O O O Hf O O Hf Hf O O O Hf O O Hf O Hf O O O Hf Hf O O O Hf Hf O O O O Hf O O O O O O O O Ge O O Ge O O O Ge O O Ge Pa Ge O O O Ge Pa O", "tags": "1011100110110100010100100110001000010111100100001000111100111110010101012111221222212211122121112112112221111211222212122112211221112212211122211111111111111111111111111", "positions_angstrom": [[7.982, 2.61, 9.686], [5.072, 6.774, 6.307], [5.824, 5.813, 9.62], [7.836, 4.606, 11.406], [0.176, 9.263, 12.578], [7.881, 7.636, 5.97], [1.552, 8.604, 6.313], [6.046, 8.427, 10.488], [4.247, 5.508, 9.571], [4.148, 9.952, 6.145], [7.06, 9.618, 10.92], [3.913, 4.145, 10.351], [2.979, 3.093, 6.215], [5.931, 2.82, 11.325], [3.766, 5.393, 8.037], [9.77, 1.144, 8.402], [4.413, 2.364, 6.446], [5.098, 10.401, 13.194], [8.202, 1.289, 8.806], [2.129, 8.641, 11.072], [1.189, 4.68, 7.796], [5.832, 3.13, 6.138], [1.464, 0.748, 11.517], [2.469, 7.542, 7.177], [9.342, 5.638, 5.249], [2.101, 7.048, 10.873], [3.035, 0.995, 11.583], [9.357, 4.074, 5.696], [6.7, 7.83, 8.162], [0.802, 9.751, 7.176], [3.601, 6.703, 10.414], [0.252, 5.694, 8.657], [4.373, 0.968, 5.598], [9.897, 6.681, 7.657], [2.63, 5.498, 5.714], [8.135, 6.848, 10.003], [3.447, 0.871, 8.599], [6.252, 10.471, 12.055], [0.341, 9.841, 9.746], [4.715, 4.413, 13.041], [1.164, 6.653, 9.62], [7.42, 2.819, 6.418], [1.883, 1.278, 8.416], [9.293, 6.398, 18.234], [0.444, 3.66, 5.608], [4.423, 2.023, 8.034], [1.805, 4.212, 6.34], [0.62, 0.262, 8.416], [5.126, 9.218, 14.278], [3.784, 10.035, 7.738], [9.432, 7.019, 6.117], [6.34, 7.835, 6.584], [3.613, 10.425, 12.635], [9.858, 4.982, 9.819], [6.64, 7.198, 9.609], [1.731, 6.27, 12.275], [8.34, 2.939, 5.01], [7.462, 1.465, 7.351], [0.204, 6.848, 14.457], [3.761, 0.719, 10.166], [4.535, 3.53, 11.706], [8.873, 5.734, 10.902], [1.723, 6.633, 13.867], [3.541, 6.37, 6.762], [8.438, 3.956, 7.094], [7.559, 0.043, 9.667], [2.795, 9.296, 5.44], [7.528, 3.061, 11.159], [5.598, 9.187, 6.02], [8.227, 8.953, 11.749], [0.24, 7.899, 5.573], [0.939, 9.723, 11.251], [7.973, 3.071, 21.972], [2.681, 3.285, 16.044], [2.968, 6.543, 19.839], [8.767, 4.718, 15.938], [7.972, 10.072, 21.973], [4.134, 1.317, 22.469], [6.844, 1.299, 19.704], [1.469, 6.566, 23.564], [8.016, 1.319, 23.929], [0.001, 6.568, 22.17], [10.5, 3.068, 22.172], [7.55, 1.447, 13.904], [2.764, 4.817, 23.94], [1.469, 3.066, 23.565], [1.74, 9.231, 18.432], [9.346, 2.801, 18.198], [1.455, 1.29, 19.473], [8.016, 4.819, 23.927], [6.723, 3.066, 23.559], [3.551, 8.364, 20.458], [9.386, 4.818, 22.457], [2.772, 3.01, 19.849], [5.296, 5.001, 18.229], [8.115, 9.954, 19.915], [0.323, 1.317, 23.985], [1.059, 6.677, 19.56], [6.78, 8.508, 19.562], [5.577, 1.316, 23.99], [5.133, 4.754, 16.229], [6.88, 3.174, 14.893], [1.469, 10.066, 23.565], [0.322, 4.818, 23.986], [2.723, 6.57, 21.983], [4.796, 6.817, 18.996], [9.193, 8.209, 13.263], [9.301, 4.854, 20.205], [8.006, 3.135, 19.743], [10.499, 10.066, 22.174], [6.829, 9.818, 17.091], [4.332, 3.095, 18.52], [5.247, 10.067, 22.177], [6.723, 6.566, 23.558], [2.764, 1.32, 23.942], [5.576, 8.316, 23.99], [5.647, 8.208, 17.78], [9.386, 1.317, 22.457], [3.92, 1.293, 20.318], [2.721, 3.071, 21.982], [7.974, 6.571, 21.972], [7.832, 6.651, 19.666], [2.442, 5.547, 14.848], [2.764, 8.319, 23.939], [4.136, 8.316, 22.468], [9.136, 8.284, 20.368], [9.526, 6.506, 16.157], [5.576, 4.817, 23.99], [8.015, 8.318, 23.927], [4.422, 9.907, 18.458], [2.848, 10.106, 19.803], [8.65, 9.886, 16.218], [0.322, 8.316, 23.987], [5.247, 3.067, 22.177], [9.373, 6.508, 12.215], [6.723, 10.066, 23.559], [9.387, 8.317, 22.457], [0.548, 0.921, 16.955], [9.325, 1.38, 20.319], [4.312, 7.77, 16.389], [5.248, 6.566, 22.176], [4.134, 4.816, 22.469], [2.721, 10.073, 21.983], [3.796, 4.765, 20.385], [6.85, 6.554, 17.755], [8.422, 1.551, 15.87], [8.358, 7.891, 15.279], [10.409, 8.786, 16.387], [1.17, 3.951, 19.241], [9.17, 10.436, 18.274], [1.272, 9.814, 16.871], [3.409, 2.442, 12.188], [5.519, 1.306, 13.896], [0.145, 5.358, 18.931], [2.616, 7.97, 13.959], [0.654, 5.406, 17.039], [4.752, 1.535, 16.282], [3.65, 8.712, 15.122], [8.296, 2.186, 12.288], [2.631, 9.987, 15.782], [10.345, 1.346, 18.597], [4.568, 3.313, 14.926], [2.259, 4.907, 16.503], [3.166, 5.453, 17.887], [6.902, 3.241, 17.769], [6.764, 4.816, 19.79], [7.994, 3.232, 16.347], [5.479, 1.258, 18.081], [8.434, 10.177, 14.221]]}, "structure_after_r2SCAN": {"cell_angstrom": [10.5, 10.5, 29.0], "elements": "O O O O O O Si O Si Si Si O O O O O Si Si Si O O O O O O Si Si Si O O O Si O O O O Si O O O O Si O O O O Si Si O O Si Si O O Si O O O O O Si Si Si Si O O O Si O O O Si O O Hf O O Hf O Hf O O O Hf O Hf O O O O Hf O Hf Hf Hf Hf O O O O O O Hf O O O Hf O Hf O O O O Hf O O Hf Hf O O O Hf O O Hf O Hf O O O Hf Hf O O O Hf Hf O O O O Hf O O O O O O O O Ge O O Ge O O O Ge O O Ge Pa Ge O O O Ge Pa O", "tags": "1011100110110100010100100110001000010111100100001000111100111110010101012111221222212211122121112112112221111211222212122112211221112212211122211111111111111111111111111", "positions_angstrom": [[8.012, 2.626, 9.657], [5.072, 6.774, 6.307], [5.913, 5.79, 9.58], [7.881, 4.614, 11.423], [0.397, 9.178, 12.577], [7.881, 7.636, 5.97], [1.552, 8.604, 6.313], [6.193, 8.394, 10.549], [4.332, 5.502, 9.541], [4.148, 9.952, 6.145], [7.242, 9.58, 10.918], [4.023, 4.169, 10.376], [2.979, 3.093, 6.215], [6.029, 2.772, 11.304], [3.766, 5.393, 8.037], [9.77, 1.144, 8.402], [4.413, 2.364, 6.446], [5.358, 10.47, 13.158], [8.202, 1.289, 8.806], [2.274, 8.672, 10.966], [1.189, 4.68, 7.796], [5.832, 3.13, 6.138], [1.609, 0.726, 11.607], [2.469, 7.542, 7.177], [9.342, 5.638, 5.249], [2.21, 7.072, 10.811], [3.178, 0.996, 11.61], [9.357, 4.074, 5.696], [6.7, 7.83, 8.162], [0.802, 9.751, 7.176], [3.698, 6.739, 10.319], [0.252, 5.694, 8.657], [4.373, 0.968, 5.598], [9.897, 6.681, 7.657], [2.63, 5.498, 5.714], [8.22, 6.834, 9.996], [3.447, 0.871, 8.599], [6.507, 10.514, 12.032], [0.396, 9.89, 9.785], [4.938, 4.385, 13.045], [1.19, 6.639, 9.633], [7.42, 2.819, 6.418], [1.883, 1.278, 8.416], [9.808, 6.464, 18.236], [0.444, 3.66, 5.608], [4.423, 2.023, 8.034], [1.805, 4.212, 6.34], [0.62, 0.262, 8.416], [5.481, 9.268, 14.211], [3.784, 10.035, 7.738], [9.432, 7.019, 6.117], [6.34, 7.835, 6.584], [3.864, 10.458, 12.632], [9.894, 4.95, 9.82], [6.721, 7.181, 9.606], [1.955, 6.341, 12.262], [8.34, 2.939, 5.01], [7.462, 1.465, 7.351], [0.516, 6.855, 14.451], [3.81, 0.716, 10.154], [4.661, 3.529, 11.709], [8.942, 5.721, 10.914], [2.034, 6.684, 13.852], [3.541, 6.37, 6.762], [8.438, 3.956, 7.094], [7.642, 0.006, 9.64], [2.795, 9.296, 5.44], [7.613, 3.064, 11.144], [5.598, 9.187, 6.02], [8.439, 8.944, 11.73], [0.24, 7.899, 5.573], [1.084, 9.726, 11.24], [8.56, 3.137, 21.921], [3.194, 3.388, 16.05], [3.519, 6.614, 19.79], [9.251, 4.684, 15.888], [8.559, 10.138, 21.922], [4.721, 1.383, 22.418], [7.426, 1.364, 19.697], [2.056, 6.632, 23.513], [8.603, 1.385, 23.878], [0.588, 6.634, 22.119], [11.087, 3.134, 22.121], [7.864, 1.431, 13.875], [3.35, 4.883, 23.889], [2.056, 3.132, 23.514], [2.233, 9.297, 18.397], [9.879, 2.873, 18.129], [2.015, 1.366, 19.484], [8.603, 4.884, 23.876], [7.31, 3.132, 23.508], [4.111, 8.425, 20.413], [9.973, 4.883, 22.406], [3.32, 3.074, 19.813], [5.824, 5.061, 18.176], [8.684, 10.012, 19.847], [0.91, 1.382, 23.934], [1.607, 6.734, 19.545], [7.339, 8.566, 19.508], [6.164, 1.382, 23.939], [5.657, 4.813, 16.184], [7.326, 3.129, 14.925], [2.056, 10.132, 23.514], [0.909, 4.884, 23.935], [3.31, 6.636, 21.932], [5.36, 6.885, 18.947], [9.397, 8.184, 13.256], [9.874, 4.894, 20.172], [8.56, 3.198, 19.703], [11.086, 10.132, 22.122], [7.336, 9.936, 17.159], [4.873, 3.172, 18.49], [5.834, 10.132, 22.126], [7.31, 6.631, 23.507], [3.351, 1.386, 23.89], [6.163, 8.381, 23.939], [6.166, 8.27, 17.722], [9.973, 1.383, 22.406], [4.499, 1.339, 20.238], [3.308, 3.137, 21.931], [8.561, 6.636, 21.921], [8.355, 6.728, 19.643], [2.804, 5.609, 14.814], [3.351, 8.385, 23.888], [4.723, 8.382, 22.416], [9.701, 8.357, 20.315], [9.896, 6.496, 16.165], [6.163, 4.882, 23.939], [8.602, 8.384, 23.876], [4.935, 9.946, 18.413], [3.377, 10.147, 19.757], [9.108, 9.929, 16.171], [0.909, 8.381, 23.936], [5.834, 3.132, 22.126], [9.494, 6.47, 12.222], [7.31, 10.131, 23.508], [9.974, 8.382, 22.406], [1.2, 1.087, 16.975], [9.91, 1.453, 20.262], [4.807, 7.814, 16.344], [5.835, 6.632, 22.124], [4.721, 4.882, 22.418], [3.308, 10.138, 21.932], [4.356, 4.84, 20.329], [7.388, 6.612, 17.678], [8.974, 1.546, 15.768], [8.743, 7.94, 15.356], [10.906, 8.95, 16.275], [1.727, 4.017, 19.195], [9.745, 10.517, 18.206], [1.763, 9.926, 16.845], [3.535, 2.453, 12.19], [5.808, 1.376, 13.859], [0.689, 5.424, 18.906], [2.951, 8.011, 13.962], [1.116, 5.473, 17.025], [5.33, 1.626, 16.315], [4.055, 8.714, 15.093], [8.467, 2.2, 12.225], [3.121, 10.045, 15.75], [10.914, 1.438, 18.57], [5.04, 3.345, 14.954], [2.722, 5.005, 16.48], [3.683, 5.563, 17.83], [7.432, 3.243, 17.755], [7.324, 4.88, 19.735], [8.536, 3.186, 16.34], [5.987, 1.309, 18.142], [8.72, 10.158, 14.182]]}, "run_times": ["melt and quench of 2 cells with the learned potential PET-MAD, 64 runs (169 atoms): 3,075 to 6,263 s each on 4 vCPUs (AMD EPYC, Intel Xeon).", "r²SCAN relaxation, 128 runs (169 atoms): 196 to 2,552 s each on 16 vCPUs (AMD EPYC, Intel Xeon).", "HSE06 single point, 4 runs (169 atoms): 433 to 587 s each on 16 vCPUs (AMD EPYC)."]}